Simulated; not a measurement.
{"formula": "C6H18Cl2N18O4Zn", "space_group": "P3", "property": "orbital make-up of the electronic states", "method": {"name": "r²SCAN+rVV10, with Löwdin's projections of the states", "program": "our DFT code", "known_error": "In our tests on 61 crystals, our DFT code and VASP agreed within 0.05 eV on a centre and 1 point on a share nine times in ten, but another choice of orbitals often changes a share by 10 to 60% of itself, and typically moves a centre by 0.1 eV, or by 0.3 for an early metal's d and 0.7 for a metal's p."}, "notes": ["Our DFT code projects the states on free atoms' orbitals, made orthogonal by Löwdin's method, and our own script averages over energy, so counts and shares are approximate.", "A shell's centre is the mean energy of the middle 80% of its filled states, over all its element's atoms, and its marks are the means around their 10% and 90% points. Its count includes its share of the bonds, so a formally empty shell has one too.", "In our tests against measurement (in arXiv:1505.05245 and arXiv:2007.11150), r²SCAN put the d states of Zn and Cd 1.6 to 3.2 eV too high.", "Energies are from the valence-band top, and states are counted down to −12 eV, or −17 for Zn 3d. A shell may have gaps between its marks, so its centre is a mean and needn't be a level. Weight in a distant band can pull a mark far out, and the centre too.", "The shares of the highest filled and the lowest empty state are means over any states that are degenerate with them. Those within 0.3 eV can differ, since a flatter band nearby can outweigh that state.", "The rest of the states lies in shells that aren't named, such as most elements' outer s, or in no orbital, as between the atoms. Most metals' empty p shells aren't projected on, so their neighbours' counts and shares take in part of that weight.", "The remaining notes are on the crystal's structure and ground state.", "In a crystal of molecules, the gap in r²SCAN+rVV10 was typically 35 to 45% narrower than by G₀W₀ in our tests."], "caution": "Some of these results are doubtful; see the notes after them.", "structure": {"cell": {"a": 9.204, "c": 6.124}, "sites": [["Zn", "1a", 0, 0, 0], ["C", "3d", 0.0643, 0.4025, 0.6109], ["C", "3d", 0.3198, 0.0245, 0.9329], ["O", "1b", "1/3", "2/3", 0.8927], ["O", "3d", 0.1883, 0.6736, 0.2083], ["N", "3d", 0.0401, 0.2121, 0.8372], ["N", "3d", 0.096, 0.2801, 0.6304], ["N", "3d", 0.2311, 0.125, 0.2192], ["N", "3d", 0.352, 0.0861, 0.1378], ["N", "3d", 0.4288, 0.0131, 0.795], ["N", "3d", 0.4745, 0.402, 0.8386], ["H", "3d", 0.0278, 0.6443, 0.836], ["H", "3d", 0.0926, 0.4843, 0.4718], ["H", "3d", 0.204, 0.0823, 0.376], ["H", "3d", 0.2802, 0.2521, 0.22], ["H", "3d", 0.4735, 0.165, 0.183], ["H", "3d", 0.488, 0.3374, 0.7118], ["Cl", "1b", "1/3", "2/3", 0.129], ["Cl", "1c", "2/3", "1/3", 0.4294]], "relaxed_in": "r²SCAN+rVV10", "starting_structure": "a measured one from the Crystallography Open Database"}, "values": {"filled_shells": {"Zn 3d": {"electrons_per_atom": 10.0, "centre_eV": -4.57, "lower_mark_eV": -5.3, "upper_mark_eV": -2.5}, "C 2p": {"electrons_per_atom": 2.2, "centre_eV": -5.95, "lower_mark_eV": -10.6, "upper_mark_eV": -1.2}, "O 2p": {"electrons_per_atom": 4.7, "centre_eV": -3.7, "lower_mark_eV": -8.4, "upper_mark_eV": -1.3}, "N 2p": {"electrons_per_atom": 3.6, "centre_eV": -5.11, "lower_mark_eV": -9.8, "upper_mark_eV": -0.8}, "H 1s": {"electrons_per_atom": 0.5, "centre_eV": -7.28, "lower_mark_eV": -10.0, "upper_mark_eV": -3.0}, "Cl 3p": {"electrons_per_atom": 3.5, "centre_eV": -2.32, "lower_mark_eV": -8.3, "upper_mark_eV": -1.1}}, "shares_within_0.3_eV_of_the_valence_band_top_percent": {"N 2p": 74, "C 2p": 18, "H 1s": 3, "Cl 3p": 1, "Zn 3d": 1, "the rest": 3}, "shares_within_0.3_eV_of_the_conduction_band_bottom_percent": {"C 2p": 44, "N 2p": 43, "H 1s": 4, "O 2p": 1, "the rest": 8}, "shares_of_the_highest_filled_state_percent": {"N 2p": 76, "C 2p": 17, "H 1s": 3, "Cl 3p": 1, "the rest": 3}, "shares_of_the_lowest_empty_state_percent": {"C 2p": 45, "N 2p": 39, "H 1s": 4, "the rest": 11}}, "ground_state": {"method": "r²SCAN+rVV10", "program": "our DFT code", "energy_above_hull_meV_per_atom": 434, "magnetic_order": "none"}, "notes_on_the_results": {"notes": ["What a shell has below the lowest energy that is counted, as in the 2s bands of N, O and F, is left out, so its count can be short. That limit may run through a band here, so the marks and centres of C 2p and H 1s may depend on it.", "The remaining notes are on the crystal's structure and ground state.", "Its volume ends 6% smaller than in the measured structure from which it began. The calculation leaves out thermal and zero-point expansion."]}, "run_times": {"this_property": ["Our DFT code, r²SCAN+rVV10 single point with density of states (49 atoms, 4×4×4 k-mesh, 441-point k-mesh for the density of states): 88 s on 16 vCPUs (AMD EPYC)."]}}